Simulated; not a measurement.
{"series": "Crystals of M(C5H10NO2)4 (C5H10NO2 is CCN(CC)C(=O)[O-])", "what_changes": "the metal M, or the crystal's form", "about": "These values are gathered from the members' own records, and the series may have further members that aren't given here. A pair of members is compared in the methods that have both. The methods disagree on it if two put it in opposite orders, each by more than any stated margin, and it's otherwise too close to tell if one is within that margin. Signs are counted likewise. A percentage is null where the mean size is within the margin. Agreement between methods doesn't show that they're right.", "quantities": [{"quantity": "the static energy of sublimation, in kJ/mol", "methods_and_checks": ["Plane-wave PAW DFT in VASP 6.6.1, at 520 eV, without spin–orbit coupling. rev-vdW-DF2 relaxed the crystal, with its cell and in its starting symmetry unless a mode at Γ proved clearly unstable, and the free molecule. r²SCAN-D4, r²SCAN+rVV10 and, in all but the dearest crystals, PBE0-D4 are single points on those structures. The compound is taken to stay this crystal and to evaporate whole: melting, other crystal forms, the loss of a ligand and decomposition weren't calculated, so a value doesn't show that it can be sublimed. In a check against measurements, rev-vdW-DF2 met our marks for enthalpies and temperatures, but missed our mark for changes between like compounds. They're mostly halides, carbonyls, cyclopentadienyls and β-diketonates, with no amide or alkoxide. Some vibrations, single points and gases' shapes were redone after its first scores. On 69 measured crystals the enthalpy's mean error was 13% in rev-vdW-DF2, 13% in r²SCAN-D4, 19% in r²SCAN+rVV10 and 11% in PBE0-D4, with biases of +8%, +3%, +17% and +3%. Part of that is the measurements', as two of one compound differ by 13% on average, in the 39 that have several. In rev-vdW-DF2 the change between 92 like pairs was off by 14 kJ/mol (81% of its mean size), with the right sign in 40 of the 53 changes of 10 kJ/mol or more. On 29, the kelvins at which a measured pressure is reached were off by 8%, 12%, 8% and 12%, in that order of methods, and the pressures by a mean 1.0, 1.6, 1.0 and 1.7 powers of ten. For the 16 metal-organics, hypothetical packings included, log10 of the calculated pressure over the measured one averaged +1.2, +1.9, +0.1 and +2.4, and 9 M(acac)3's entropies of sublimation were 12 to 20% too high, which r²SCAN+rVV10's high enthalpies offset. Hypothetical packings were off by 24% in 25 enthalpies and 15% in 6 temperatures, in rev-vdW-DF2. The worst temperature, ZrBr4's, was off by -44%."], "members": [{"member": "Ti(C5H10NO2)4 in P2_1/c, COD 2216903", "note": "Free Ti(C5H10NO2)4 wasn't fully relaxed, and has a force of 0.05 eV/Å.", "rev-vdW-DF2": 204.8, "r²SCAN-D4": 184.6, "r²SCAN+rVV10": 213.0, "PBE0-D4": 171.4}, {"member": "Sn(C5H10NO2)4 in C2/c, COD 4318570", "rev-vdW-DF2": 212.0, "r²SCAN-D4": 191.1, "r²SCAN+rVV10": 218.7, "PBE0-D4": 180.6}], "agreement": {"margin": 2.0, "all methods": {"on_each_member's_sign": {"agree": 2, "disagree": 0}, "on_each_pair's_order": {"agree": 1, "disagree": 0}}, "r²SCAN-D4 against rev-vdW-DF2": {"on_each_member's_sign": {"agree": 2, "disagree": 0}, "on_each_pair's_order": {"agree": 1, "disagree": 0}, "mean_difference": -20.6, "mean_absolute_difference_as_percent_of_the_mean_size": 9.9, "mean_absolute_difference_in_changes_between_members_as_percent_of_their_mean_size": 9.7}, "r²SCAN+rVV10 against rev-vdW-DF2": {"on_each_member's_sign": {"agree": 2, "disagree": 0}, "on_each_pair's_order": {"agree": 1, "disagree": 0}, "mean_difference": 7.45, "mean_absolute_difference_as_percent_of_the_mean_size": 3.6, "mean_absolute_difference_in_changes_between_members_as_percent_of_their_mean_size": 20.8}, "PBE0-D4 against rev-vdW-DF2": {"on_each_member's_sign": {"agree": 2, "disagree": 0}, "on_each_pair's_order": {"agree": 1, "disagree": 0}, "mean_difference": -32.4, "mean_absolute_difference_as_percent_of_the_mean_size": 15.5, "mean_absolute_difference_in_changes_between_members_as_percent_of_their_mean_size": 27.8}}}]}